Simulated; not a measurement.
{"stack_from_the_bottom_up": "Cu(111) | about 10 Å of melt-quenched TiN | Cu(111)", "subject": "The electrical resistance and the adhesion of a thin melt-quenched film between two conductors, as at the floor of a via in a chip's wiring.", "series": ["Conductors on both sides of about 10 Å of melt-quenched TiN (what changes is the conductor)", "Films of melt-quenched TiN between two crystals of Cu(111) (what changes is the film's thickness)", "Liners between two crystals of Cu(111) (what changes is the liner, which is one sheet, a film of about 1 nm, or a few such films)"], "method": {"structure": "Plane-wave PAW r²SCAN in our DFT code, at 0 K, with a smooth cutoff centred on 510 eV and no spin–orbit coupling. The slab has 210 atoms and 78 Å², with vacuum beyond it and a dipole correction. Its crystals share one plane lattice, at which each bulk was relaxed along the normal. Each lead's outer planes keep that bulk's spacing, and the upper ones move as one block. The rest was relaxed with 10 k-points in the plane and 0.2 eV of Gaussian smearing, without spin.", "search": "The film's atoms were placed at random and heated to 4750 K between frozen leads, at a chosen density, on the learned potential PET-MAD-XS. It was cooled at once or within up to 7 ps (with every mass set to 40 u), and then briefly warmed to 700 K with the leads and its thickness free. Of 45 such quenches, PET-MAD picked the lowest that kept both leads whole and were nowhere much ordered, or else the least ordered. r²SCAN relaxed 3, which can order one further, and its lowest is given. So they're small samples of a very fast quench, chosen against order, and neither the film's lowest form nor a deposited film.", "resistance": "Landauer transmission at zero bias between two semi-infinite perfect crystals, from plane-wave PAW DFT in our DFT code, in r²SCAN, PBEsol and LAK (the meta-GGA of Lebeda, Aschebrock and Kümmel), all on one structure. The junction's potential comes from a slab of 350 atoms, with about 15 Å or more of each crystal, k-points that span 38 Å or more, a Gaussian smearing of 0.1 eV and no search for lower electronic states. Each crystal's potential comes from a bulk run of its own. The plane waves fade out smoothly around 510 eV in r²SCAN, 480 eV in PBEsol and 570 eV in LAK. The conductance per area, G, is averaged over the electrons' energies at 300 K, with the atoms at rest, and is summed over 74 inequivalent k-points in r²SCAN, on a fixed mesh of 12×12. With G₁ and G₂ the perfect crystals' ballistic conductances, the specific resistance is 1/G − (1/G₁ + 1/G₂)/2, a formula that takes the arriving electrons' directions to be randomised. 1 fΩ m² is 10⁻¹⁵ Ω m².", "adhesion": "The stack is parted at the weakest rigid cut that was found, which may run through the film, along one of its faces or just inside a lead. The rigid work of separation leaves each half's atoms as they were. The potentials ranked 91 partings, and r²SCAN their best 2. The relaxed work is the same cut's, and is lowered by any energy that the quenched film frees by rearranging, so that cut or another may relax to much less. The whole film is also parted rigidly from each lead, which strips off any of its light atoms that have bonded to that lead, and can leave one with no neighbour. Each half keeps the stack's plane lattice, and for the relaxed work was shaken and relaxed by r²SCAN, with no search for reconstructions. The energies are single points with 22 k-points and 0.15 eV of smearing, extrapolated to none, each with a search for lower electronic states, which tries other magnetic orders in r²SCAN only. PBEsol and RPBE use r²SCAN's structures, scaled evenly to their own mean volume of the two leads."}, "checks_and_errors": {"resistance": "This method missed its lab check. On sharp joins of 27 pairs of elemental metals, the main method differed from the resistances measured in cold, mostly sputtered multilayers by a factor of 1.8 on average, with 16 too high, and several off by over threefold. A magnet counted by a quarter of the sum of its two spins' resistances. Without the 4 pairs that mix most in those samples the mean factor was 1.6. Where two pairs' measurements differ by over 75%, it ordered them rightly 83% of the time. Through a layer of h-BN it was many orders of magnitude under the one measurement, whose transferred sheet may not have been in clean contact. We found no usable measurement for a conducting liner, a residue or a compound's join. As a second code, SIESTA with TBtrans repeated 88 of our smaller junctions in PBEsol, on the same structures and by the same formula. Of those, 53 had a liner or residue, and 81 were drawn at random. It gave no result on 2 more. It hadn't finished 2 more. Our DFT code's whole resistance differed from SIESTA's by a median 1.9%, and by at most 17%.", "adhesion": "Works of adhesion missed our lab check, on 12 similar pairs, nearly all with Cu. Clean cells at 0 K differed from the measurements, most of which were made hot, by 99% of their size on average (10 too high).", "our_tests_of_these_stacks": "In 12 stacks without a quenched film, longer leads with refined k-points moved the resistance by under 4%, but by 9% through graphene, and in eight denser k-points moved the work by under 1%. The other samples show how much the arrangement matters. No wider repeat or slower quench was tried.", "limits": "Each sample is one small periodic patch, whose atoms are at rest. Semilocal functionals can make an oxide or a nitride conduct too well."}, "layers_in_r²SCAN": {"lower Cu": {"crystal": "fcc", "surface_cells": 14, "principal_strains_in_the_plane_percent": [0.0, 0.0], "strain_along_the_normal_percent": 0.0}, "TiN": {"atoms": {"Ti": 35, "N": 35}, "atoms_per_nm2": 90.3, "range_of_their_heights_A": 9.6}, "upper Cu": {"crystal": "fcc", "surface_cells": 14, "principal_strains_in_the_plane_percent": [0.0, 0.0], "strain_along_the_normal_percent": 0.0, "least_angle_between_its_closest_rows_and_those_of_the_crystal_below_deg": 0, "orientation": "the lower lead's"}}, "resistance": {"by_method": {"r²SCAN": {"specific_resistance_fOhm_m2": 4.5, "conductance_per_fOhm_m2": 0.1854, "perfect_crystal's_ballistic_conductance_per_fOhm_m2": 1.12, "percent_of_channels_reflected": 83.4, "change_in_the_resistance_on_every_other_k_point_percent": 0.8}, "PBEsol": {"specific_resistance_fOhm_m2": 4.15, "conductance_per_fOhm_m2": 0.1981, "perfect_crystal's_ballistic_conductance_per_fOhm_m2": 1.11, "percent_of_channels_reflected": 82.2, "change_in_the_resistance_on_every_other_k_point_percent": 0.9}, "LAK": {"specific_resistance_fOhm_m2": 4.62, "conductance_per_fOhm_m2": 0.1814, "perfect_crystal's_ballistic_conductance_per_fOhm_m2": 1.12, "percent_of_channels_reflected": 83.7, "change_in_the_resistance_on_every_other_k_point_percent": 0.7}}, "range_across_methods_as_percent_of_their_mean": 10.5, "what_it_adds_to_a_via_of_10_by_10_nm_in_r²SCAN_ohm": 45.0}, "adhesion": {"the weakest cut": {"rigid_work_of_separation_J_m2": {"r²SCAN": 2.14, "PBEsol": 2.34, "RPBE": 1.53}, "relaxed_work_of_separation_J_m2": {"r²SCAN": 1.6, "PBEsol": 1.76, "RPBE": 1.01}, "where": "The cut parts the whole film cleanly from the lower lead.", "work_functions_of_the_relaxed_faces_in_r²SCAN_eV": {"lower half": 4.85, "upper half": 3.42}}, "lower Cu | TiN": {"rigid_work_of_parting_the_whole_film_from_that_lead_J_m2": {"r²SCAN": 2.14, "PBEsol": 2.34, "RPBE": 1.53}}, "TiN | upper Cu": {"rigid_work_of_parting_the_whole_film_from_that_lead_J_m2": {"r²SCAN": 2.29, "PBEsol": 2.49, "RPBE": 1.67}}}, "other_samples": [{"upper_lead's_orientation": "turned by 180° about the normal from the given form's", "r²SCAN_energy_over_the_given_form_J_m2": 0.241, "r²SCAN_specific_resistance_fOhm_m2": 3.87, "r²SCAN_rigid_work_of_separation_J_m2": 2.23, "r²SCAN_relaxed_work_of_separation_J_m2": 1.55, "notes": ["The film is disordered, apart from any layering.", "The cut parts the whole film cleanly from the lower lead.", "As the halves relaxed, 3 of the film's 70 atoms moved by over 0.5 Å, and the furthest went 1.5 Å."]}, {"r²SCAN_energy_over_the_given_form_J_m2": 0.379, "r²SCAN_specific_resistance_fOhm_m2": 4.82, "r²SCAN_rigid_work_of_separation_J_m2": 2.22, "r²SCAN_relaxed_work_of_separation_J_m2": 1.56, "notes": ["The film is disordered, apart from any layering.", "The cut parts the whole film cleanly from the lower lead.", "As the halves relaxed, 2 of the film's 70 atoms moved by over 0.5 Å, and the furthest went 1.1 Å."]}], "bonds_and_charges_in_r²SCAN": {"TiN": {"its_atoms": {"Ti": {"atoms": 35, "mean_bader_charge_e": 1.73}, "N": {"atoms": 35, "mean_bader_charge_e": -1.67}}, "their_neighbours": {"N-N": {"shortest_A": 2.52}, "N-Ti": {"shortest_A": 1.85, "within_2.59_A": {"for_each_atom": 4.5, "mean_A": 2.08}}, "N-Cu": {"shortest_A": 2.02, "within_2.44_A": {"for_each_atom": 0.4, "mean_A": 2.16}}, "Ti-N": {"shortest_A": 1.85, "within_2.59_A": {"for_each_atom": 4.5, "mean_A": 2.08}}, "Ti-Ti": {"shortest_A": 2.66, "within_3.48_A": {"for_each_atom": 7.7, "mean_A": 3.04}}, "Ti-Cu": {"shortest_A": 2.33, "within_3.32_A": {"for_each_atom": 1.7, "mean_A": 2.95}}}, "the_leads'_atoms_that_it_touches_beyond_that_range": {"Cu": {"atoms": 27, "mean_bader_charge_e": -0.08}}}, "the leads' deeper relaxed planes": {"lower Cu": {"Cu": {"atoms": 28, "mean_bader_charge_e": 0.0}}, "upper Cu": {"Cu": {"atoms": 28, "mean_bader_charge_e": 0.0}}}, "net_bader_charge_e_per_nm2": {"lower Cu": -1.1, "TiN": 2.5, "upper Cu": -1.4}}, "notes": ["The film is disordered, apart from any layering: in its most ordered slice of 16 heavy atoms, the strongest Bragg peak off the normal has 0.81 of a lattice's amplitude, against 0.69 for random places.", "Of its 35 N atoms, the lower lead bonds to 5 and the upper to 3.", "As the halves relaxed, none of the film's 70 atoms moved by over 0.5 Å, and the furthest went 0.4 Å.", "r²SCAN found moments of up to 0.7 μB in the upper half and 0.9 μB in the rigid upper half, counting the slab's far faces.", "PBEsol found moments of up to 0.4 μB in the upper half and 0.7 μB in the rigid upper half, counting the slab's far faces.", "RPBE found moments of up to 0.7 μB in the upper half and 0.8 μB in the rigid upper half, counting the slab's far faces."], "structure": {"about": "The relaxed slab. Its first 28 atoms and its next 28 are perfect crystal, which the lower and the upper lead continue.", "cell_A": [[8.7588, 0.0, 0.0], [2.1897, 8.8496, 0.0], [0.0, 0.0, 43.0]], "atoms_A": [["Cu", 5.839, 5.057, 8.564], ["Cu", 5.839, 7.585, 8.564], ["Cu", 3.65, 1.264, 8.564], ["Cu", 3.65, 3.793, 8.564], ["Cu", 3.65, 6.321, 8.564], ["Cu", 1.46, 0.0, 8.564], ["Cu", 1.46, 2.528, 8.564], ["Cu", 1.46, 5.057, 8.564], ["Cu", 10.219, 7.585, 8.564], ["Cu", 8.029, 1.264, 8.564], ["Cu", 8.029, 3.793, 8.564], ["Cu", 8.029, 6.321, 8.564], ["Cu", 5.839, 0.0, 8.564], ["Cu", 5.839, 2.528, 8.564], ["Cu", 5.109, 6.321, 6.5], ["Cu", 2.92, 0.0, 6.5], ["Cu", 2.92, 2.528, 6.5], ["Cu", 2.92, 5.057, 6.5], ["Cu", 2.92, 7.585, 6.5], ["Cu", 0.73, 1.264, 6.5], ["Cu", 9.489, 3.793, 6.5], ["Cu", 9.489, 6.321, 6.5], ["Cu", 7.299, 0.0, 6.5], ["Cu", 7.299, 2.528, 6.5], ["Cu", 7.299, 5.057, 6.5], ["Cu", 7.299, 7.585, 6.5], ["Cu", 5.109, 1.264, 6.5], ["Cu", 5.109, 3.793, 6.5], ["Cu", 6.189, 6.782, 33.652], ["Cu", 3.999, 0.461, 33.652], ["Cu", 3.999, 2.989, 33.652], ["Cu", 3.999, 5.518, 33.652], ["Cu", 3.999, 8.046, 33.652], ["Cu", 1.81, 1.725, 33.652], ["Cu", 1.81, 4.254, 33.652], ["Cu", 1.81, 6.782, 33.652], ["Cu", 8.379, 0.461, 33.652], ["Cu", 8.379, 2.989, 33.652], ["Cu", 8.379, 5.518, 33.652], ["Cu", 8.379, 8.046, 33.652], ["Cu", 6.189, 1.725, 33.652], ["Cu", 6.189, 4.254, 33.652], ["Cu", 6.919, 5.518, 35.716], ["Cu", 6.919, 8.046, 35.716], ["Cu", 4.729, 1.725, 35.716], ["Cu", 4.729, 4.254, 35.716], ["Cu", 4.729, 6.782, 35.716], ["Cu", 2.54, 0.461, 35.716], ["Cu", 2.54, 2.989, 35.716], ["Cu", 2.54, 5.518, 35.716], ["Cu", 2.54, 8.046, 35.716], ["Cu", 9.109, 1.725, 35.716], ["Cu", 9.109, 4.254, 35.716], ["Cu", 9.109, 6.782, 35.716], ["Cu", 6.919, 0.461, 35.716], ["Cu", 6.919, 2.989, 35.716], ["Cu", 8.046, 1.236, 15.082], ["Cu", 8.038, 3.806, 14.8], ["Cu", 8.002, 6.344, 14.93], ["Cu", 5.829, 0.08, 14.947], ["Cu", 5.792, 2.584, 15.098], ["Cu", 5.82, 5.128, 14.548], ["Cu", 5.794, 7.642, 14.996], ["Cu", 3.636, 1.309, 14.589], ["Cu", 3.618, 3.835, 14.802], ["Cu", 3.712, 6.376, 14.249], ["Cu", 1.453, 0.005, 14.732], ["Cu", 1.43, 2.479, 14.79], ["Cu", 1.499, 5.043, 14.626], ["Cu", 10.238, 7.588, 14.98], ["Cu", 7.25, 2.522, 12.852], ["Cu", 7.346, 5.071, 12.665], ["Cu", 7.276, 7.61, 12.862], ["Cu", 5.12, 1.272, 12.715], ["Cu", 5.063, 3.751, 12.715], ["Cu", 5.201, 6.336, 12.495], ["Cu", 5.074, 8.816, 12.666], ["Cu", 2.868, 2.54, 12.668], ["Cu", 2.885, 5.015, 12.529], ["Cu", 2.831, 7.672, 12.572], ["Cu", 0.671, 1.286, 12.751], ["Cu", 9.462, 3.78, 12.68], ["Cu", 9.474, 6.37, 12.771], ["Cu", 7.266, 0.025, 12.833], ["Cu", 6.565, 3.793, 10.666], ["Cu", 6.624, 6.34, 10.581], ["Cu", 4.38, -0.004, 10.658], ["Cu", 4.363, 2.517, 10.626], ["Cu", 4.391, 5.041, 10.581], ["Cu", 4.357, 7.592, 10.576], ["Cu", 2.161, 1.261, 10.638], ["Cu", 2.166, 3.769, 10.573], ["Cu", 2.165, 6.34, 10.594], ["Cu", 8.721, 0.045, 10.609], ["Cu", 8.724, 2.538, 10.655], ["Cu", 8.779, 5.073, 10.63], ["Cu", 8.754, 7.611, 10.693], ["Cu", 6.559, 1.279, 10.668], ["Cu", 1.873, 1.692, 27.435], ["Cu", 1.818, 4.301, 27.348], ["Cu", 1.82, 6.801, 27.732], ["Cu", 8.384, 0.384, 27.54], ["Cu", 8.387, 2.907, 27.51], ["Cu", 8.421, 5.628, 27.472], ["Cu", 8.358, 8.043, 27.323], ["Cu", 6.244, 1.673, 27.428], ["Cu", 6.298, 4.287, 27.402], ["Cu", 6.096, 6.849, 26.954], ["Cu", 4.008, 0.384, 27.711], ["Cu", 4.104, 2.946, 27.242], ["Cu", 3.962, 5.511, 27.487], ["Cu", 3.987, 8.06, 27.358], ["Cu", 2.517, 0.477, 29.58], ["Cu", 2.577, 2.997, 29.449], ["Cu", 2.571, 5.48, 29.581], ["Cu", 2.581, 8.062, 29.627], ["Cu", 9.131, 1.724, 29.565], ["Cu", 9.129, 4.266, 29.496], ["Cu", 9.093, 6.786, 29.609], ["Cu", 6.911, 0.438, 29.53], ["Cu", 6.942, 2.998, 29.486], ["Cu", 6.923, 5.524, 29.49], ["Cu", 6.947, 7.981, 29.566], ["Cu", 4.754, 1.747, 29.533], ["Cu", 4.768, 4.235, 29.446], ["Cu", 4.767, 6.8, 29.448], ["Cu", 5.46, 8.038, 31.585], ["Cu", 3.279, 1.73, 31.593], ["Cu", 3.299, 4.23, 31.58], ["Cu", 3.29, 6.764, 31.601], ["Cu", 1.085, 0.469, 31.638], ["Cu", 1.101, 2.996, 31.576], ["Cu", 9.85, 5.506, 31.609], ["Cu", 9.842, 8.046, 31.617], ["Cu", 7.645, 1.725, 31.584], ["Cu", 7.659, 4.246, 31.581], ["Cu", 7.644, 6.756, 31.621], ["Cu", 5.456, 0.456, 31.59], ["Cu", 5.478, 2.99, 31.576], ["Cu", 5.459, 5.506, 31.556], ["Ti", 6.845, 4.31, 20.082], ["N", 7.861, 2.485, 24.079], ["Ti", 0.891, 0.029, 17.39], ["N", 10.216, 6.673, 21.816], ["Ti", 10.079, 6.274, 19.812], ["N", 6.876, 4.316, 21.983], ["N", 4.791, 8.118, 16.713], ["Ti", 2.483, 2.913, 24.732], ["N", 0.974, 3.059, 25.996], ["Ti", 6.007, 1.905, 24.189], ["Ti", 7.631, 2.311, 21.929], ["Ti", 3.014, 3.437, 20.935], ["N", 4.772, 3.517, 19.827], ["Ti", 3.936, 0.648, 25.353], ["N", 8.31, 3.788, 17.553], ["N", 3.458, 8.194, 19.433], ["N", 3.344, 5.84, 24.647], ["N", 6.043, 1.331, 22.239], ["N", 8.463, 5.431, 20.131], ["Ti", 4.095, 7.837, 24.292], ["Ti", 4.071, 0.992, 17.103], ["N", 5.481, 2.712, 17.151], ["Ti", 9.46, 8.359, 22.878], ["Ti", 8.402, 0.651, 19.832], ["N", 5.59, 0.006, 24.436], ["N", 7.636, 6.428, 17.227], ["Ti", 4.426, 0.083, 22.518], ["Ti", 1.851, 1.387, 22.278], ["Ti", 3.752, 3.676, 17.658], ["N", 4.424, 2.752, 25.076], ["Ti", 8.29, 4.095, 25.108], ["N", 4.728, 8.03, 22.449], ["N", 8.707, 0.507, 21.853], ["N", 9.243, 8.073, 19.568], ["N", 1.359, 2.225, 20.377], ["Ti", 3.457, 6.288, 16.56], ["N", 2.533, 1.899, 17.92], ["N", 3.765, 5.422, 21.574], ["Ti", 5.643, 6.103, 22.075], ["N", 4.551, 0.057, 18.844], ["N", 7.282, 2.325, 19.836], ["Ti", 8.52, 5.543, 22.154], ["Ti", 3.176, 7.648, 21.361], ["Ti", 4.246, 5.417, 19.647], ["N", 10.766, 8.256, 24.471], ["Ti", 7.425, 6.839, 24.548], ["Ti", 9.425, 5.4, 16.961], ["N", 2.145, 3.407, 22.81], ["Ti", 8.968, 1.227, 25.155], ["Ti", 8.796, 8.033, 17.63], ["Ti", 6.545, 4.668, 16.894], ["Ti", 2.449, 5.306, 22.986], ["Ti", 2.658, 0.78, 19.606], ["N", 2.095, 1.026, 24.422], ["N", 7.513, 7.17, 22.361], ["Ti", 1.15, 3.061, 18.697], ["N", 6.714, 5.245, 25.563], ["Ti", 4.89, 4.76, 25.161], ["Ti", 5.318, 1.668, 20.202], ["Ti", 5.921, 7.138, 17.989], ["N", 2.474, 4.526, 16.398], ["Ti", 7.514, 7.403, 20.264], ["Ti", 7.278, 2.164, 17.636], ["N", 4.854, 5.431, 17.665], ["Ti", 1.656, 6.62, 25.34], ["N", 1.801, 7.197, 17.173], ["N", 9.174, 5.579, 24.148], ["N", 2.368, 4.597, 19.182], ["N", 3.584, 1.469, 21.274], ["N", 5.922, 6.325, 20.031]]}, "run_times": ["r²SCAN relaxation of a bulk crystal, in our DFT code (1 atoms): 4 s on 8 vCPUs (AMD EPYC).", "r²SCAN relaxation of the bulk crystals on their common plane lattice, in our DFT code (1 atoms): 8 s on 8 vCPUs (AMD EPYC).", "melting and quenching of the film with the learned potentials PET-MAD-XS and PET-MAD (210 atoms): 1,313 s on 16 vCPUs (AMD EPYC).", "r²SCAN relaxation of the stack, in our DFT code, 3 runs (210 atoms): 44 to 81 s each on one H200.", "r²SCAN single point, in our DFT code, 23 runs (56 to 210 atoms): 33 to 332 s each on one H200.", "search for the weakest rigid cut with the learned potentials PET-MAD-XS and PET-MAD, 3 runs (210 atoms): 137 to 181 s each on 16 vCPUs (AMD EPYC, Intel Xeon).", "r²SCAN relaxation of one of the parted halves, in our DFT code, 7 runs (70 to 140 atoms): 12 to 74 s each on one H200.", "PBEsol relaxation of a bulk crystal, in our DFT code (1 atoms): 6 s on 8 vCPUs (AMD EPYC).", "PBEsol single point, in our DFT code, 7 runs (70 to 210 atoms): 19 to 83 s each on one H200.", "RPBE relaxation of a bulk crystal, in our DFT code (1 atoms): 6 s on 8 vCPUs (AMD EPYC).", "RPBE single point, in our DFT code, 7 runs (70 to 210 atoms): 21 to 83 s each on one H200.", "r²SCAN transmission in our DFT code, 3 runs (350 atoms): 162 to 172 s each on one H200.", "PBEsol transmission in our DFT code (350 atoms): 150 s on one H200.", "LAK transmission in our DFT code (350 atoms): 195 s on one H200.", "r²SCAN relaxation of one of the parted halves, in our DFT code (70 atoms): 13 s on one H100."]}